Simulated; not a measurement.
{"series": "Fluorite oxides with 1 Sc on cation sites and 1 H on anion sites, in a cell of 32 formula units, stress-free", "what_changes": "the host", "about": "These values are gathered from the members' own records, and the series may have further members that aren't given here. A pair of members is compared in the methods that have both. The methods disagree on it if two put it in opposite orders, each by more than any stated margin, and it's otherwise too close to tell if one is within that margin. Signs are counted likewise. A percentage is null where the mean size is within the margin. Agreement between methods doesn't show that they're right.", "quantities": [{"quantity": "the monoclinic (P2₁/c) phase's energy over the polar phase's, in meV per formula unit", "methods_and_checks": ["DFT, from structures that the learned potential PET-MAD proposed. Each semilocal functional has its own relaxations, and any other method is a single point on those of r²SCAN+rVV10. The nearest checks against measurements follow, for r²SCAN+rVV10. The tetragonal phase's energy over the monoclinic's at 0 K, against the heats of that change in hot HfO2 and ZrO2: 28% too high on 2 values (mark 30%); the change is 98% off. This missed our marks. Whether the dopants with which one lab found a high remanent polarisation (Y, La, Sr, Ba, Nd, Sm and Er) favour polar over monoclinic HfO2, at 6.25%, more than those with a low one (Al, Ga, In, Mg, Co and Ni): 42 of 42 pairs go the right way. This met our marks. The order within either group wasn't tested. Which way HfO2's phases move with more Y, Sr, Ba, Mg or Ce, against experiment: 5 of 6 go the right way. This met our marks. The wrong one is Mg's."], "members": [{"member": "Hf0.5Zr0.5O2", "r²SCAN+rVV10": -40.7, "r²SCAN": -57.5, "PBEsol": -57.9, "LDA": -45.8, "HSE06": -67.9}, {"member": "HfO2", "r²SCAN+rVV10": -46.4, "r²SCAN": -63.8, "PBEsol": -62.5, "LDA": -51.5, "HSE06": -71.6}, {"member": "ZrO2", "r²SCAN+rVV10": -36.2, "r²SCAN": -52.4, "PBEsol": -54.3, "LDA": -41.3, "HSE06": -65.2}], "agreement": {"margin": 2.0, "all methods": {"on_each_member's_sign": {"agree": 3, "disagree": 0}, "on_each_pair's_order": {"agree": 3, "disagree": 0}}, "r²SCAN against r²SCAN+rVV10": {"on_each_member's_sign": {"agree": 3, "disagree": 0}, "on_each_pair's_order": {"agree": 3, "disagree": 0}, "mean_difference": -16.8, "mean_absolute_difference_as_percent_of_the_mean_size": 40.9, "mean_absolute_difference_in_changes_between_members_as_percent_of_their_mean_size": 11.8}, "PBEsol against r²SCAN+rVV10": {"on_each_member's_sign": {"agree": 3, "disagree": 0}, "on_each_pair's_order": {"agree": 3, "disagree": 0}, "mean_difference": -17.1, "mean_absolute_difference_as_percent_of_the_mean_size": 41.7, "mean_absolute_difference_in_changes_between_members_as_percent_of_their_mean_size": 19.6}, "LDA against r²SCAN+rVV10": {"on_each_member's_sign": {"agree": 3, "disagree": 0}, "on_each_pair's_order": {"agree": 3, "disagree": 0}, "mean_difference": -5.1, "mean_absolute_difference_as_percent_of_the_mean_size": 12.4, "mean_absolute_difference_in_changes_between_members_as_percent_of_their_mean_size": 0.0}, "HSE06 against r²SCAN+rVV10": {"on_each_member's_sign": {"agree": 3, "disagree": 0}, "on_each_pair's_order": {"agree": 3, "disagree": 0}, "mean_difference": -27.1, "mean_absolute_difference_as_percent_of_the_mean_size": 66.0, "mean_absolute_difference_in_changes_between_members_as_percent_of_their_mean_size": 37.3}}}, {"quantity": "the tetragonal (P4₂/nmc) phase's energy over the polar phase's, in meV per formula unit", "methods_and_checks": ["DFT, from structures that the learned potential PET-MAD proposed. Each semilocal functional has its own relaxations, and any other method is a single point on those of r²SCAN+rVV10. The nearest checks against measurements follow, for r²SCAN+rVV10. The tetragonal phase's energy over the monoclinic's at 0 K, against the heats of that change in hot HfO2 and ZrO2: 28% too high on 2 values (mark 30%); the change is 98% off. This missed our marks. Whether the dopants with which one lab found a high remanent polarisation (Y, La, Sr, Ba, Nd, Sm and Er) favour polar over monoclinic HfO2, at 6.25%, more than those with a low one (Al, Ga, In, Mg, Co and Ni): 42 of 42 pairs go the right way. This met our marks. The order within either group wasn't tested. Which way HfO2's phases move with more Y, Sr, Ba, Mg or Ce, against experiment: 5 of 6 go the right way. This met our marks. The wrong one is Mg's."], "members": [{"member": "Hf0.5Zr0.5O2", "r²SCAN+rVV10": 51.1, "r²SCAN": 54.0, "PBEsol": 48.0, "LDA": 36.1, "HSE06": 52.2}, {"member": "HfO2", "r²SCAN+rVV10": 77.9, "r²SCAN": 79.6, "PBEsol": 72.3, "LDA": 65.1, "HSE06": 74.3}, {"member": "ZrO2", "r²SCAN+rVV10": 27.0, "r²SCAN": 31.0, "PBEsol": 25.9, "LDA": 9.8, "HSE06": 32.1}], "agreement": {"margin": 2.0, "all methods": {"on_each_member's_sign": {"agree": 3, "disagree": 0}, "on_each_pair's_order": {"agree": 3, "disagree": 0}}, "r²SCAN against r²SCAN+rVV10": {"on_each_member's_sign": {"agree": 3, "disagree": 0}, "on_each_pair's_order": {"agree": 3, "disagree": 0}, "mean_difference": 2.87, "mean_absolute_difference_as_percent_of_the_mean_size": 5.5, "mean_absolute_difference_in_changes_between_members_as_percent_of_their_mean_size": 4.5}, "PBEsol against r²SCAN+rVV10": {"on_each_member's_sign": {"agree": 3, "disagree": 0}, "on_each_pair's_order": {"agree": 3, "disagree": 0}, "mean_difference": -3.27, "mean_absolute_difference_as_percent_of_the_mean_size": 6.3, "mean_absolute_difference_in_changes_between_members_as_percent_of_their_mean_size": 8.8}, "LDA against r²SCAN+rVV10": {"on_each_member's_sign": {"agree": 3, "disagree": 0}, "on_each_pair's_order": {"agree": 3, "disagree": 0}, "mean_difference": -15.0, "mean_absolute_difference_as_percent_of_the_mean_size": 28.8, "mean_absolute_difference_in_changes_between_members_as_percent_of_their_mean_size": 8.6}, "HSE06 against r²SCAN+rVV10": {"on_each_member's_sign": {"agree": 3, "disagree": 0}, "on_each_pair's_order": {"agree": 3, "disagree": 0}, "mean_difference": 0.867, "mean_absolute_difference_as_percent_of_the_mean_size": 6.3, "mean_absolute_difference_in_changes_between_members_as_percent_of_their_mean_size": 17.1}}}, {"quantity": "the polar phase's gap, in eV", "methods_and_checks": ["DFT, from structures that the learned potential PET-MAD proposed. Each semilocal functional has its own relaxations, and any other method is a single point on those of r²SCAN+rVV10. The gap counts a defect's level. The nearest checks against measurements follow. The HSE06 gap, against a film of Hf0.5Zr0.5O2: 6% too high on 1 value (mark 10%). This met our marks."], "members": [{"member": "Hf0.5Zr0.5O2", "r²SCAN+rVV10": 4.54, "r²SCAN": 4.54, "PBEsol": 3.99, "LDA": 4.0, "HSE06": 5.65}, {"member": "HfO2", "r²SCAN+rVV10": 4.79, "r²SCAN": 4.8, "PBEsol": 4.24, "LDA": 4.24, "HSE06": 5.97}, {"member": "ZrO2", "r²SCAN+rVV10": 4.36, "r²SCAN": 4.37, "PBEsol": 3.84, "LDA": 3.85, "HSE06": 5.46}], "agreement": {"margin": 0.03, "all methods": {"on_each_member's_sign": {"agree": 3, "disagree": 0}, "on_each_pair's_order": {"agree": 3, "disagree": 0}}, "r²SCAN against r²SCAN+rVV10": {"on_each_member's_sign": {"agree": 3, "disagree": 0}, "on_each_pair's_order": {"agree": 3, "disagree": 0}, "mean_difference": 0.00667, "mean_absolute_difference_as_percent_of_the_mean_size": 0.1, "mean_absolute_difference_in_changes_between_members_as_percent_of_their_mean_size": 2.3}, "PBEsol against r²SCAN+rVV10": {"on_each_member's_sign": {"agree": 3, "disagree": 0}, "on_each_pair's_order": {"agree": 3, "disagree": 0}, "mean_difference": -0.54, "mean_absolute_difference_as_percent_of_the_mean_size": 11.8, "mean_absolute_difference_in_changes_between_members_as_percent_of_their_mean_size": 7.0}, "LDA against r²SCAN+rVV10": {"on_each_member's_sign": {"agree": 3, "disagree": 0}, "on_each_pair's_order": {"agree": 3, "disagree": 0}, "mean_difference": -0.533, "mean_absolute_difference_as_percent_of_the_mean_size": 11.7, "mean_absolute_difference_in_changes_between_members_as_percent_of_their_mean_size": 9.3}, "HSE06 against r²SCAN+rVV10": {"on_each_member's_sign": {"agree": 3, "disagree": 0}, "on_each_pair's_order": {"agree": 3, "disagree": 0}, "mean_difference": 1.13, "mean_absolute_difference_as_percent_of_the_mean_size": 24.8, "mean_absolute_difference_in_changes_between_members_as_percent_of_their_mean_size": 18.6}}}, {"quantity": "the barrier to uniform reversal by the tetragonal structure, in meV per formula unit", "methods_and_checks": ["DFT, from structures that the learned potential PET-MAD proposed. Each semilocal functional has its own relaxations, and any other method is a single point on those of r²SCAN+rVV10. A barrier is its top over the starting state, so it leaves out the larger climb from any lower structure on the way. Barriers have no measured values. The nearest checks against measurements follow, for r²SCAN+rVV10. The steepest slope of a uniform reversal's energy against its polarisation, on the route where it's least, against the coercive fields along c of (111) HfO2 films with Ce, Y or Zr: 7.7 times as large on 5 values (mark 50%). This missed our marks. Films switch by nuclei and moving walls."], "members": [{"member": "Hf0.5Zr0.5O2", "r²SCAN+rVV10": 59.9, "r²SCAN": 59.2, "PBEsol": 57.1, "LDA": 54.5, "HSE06": 57.6}, {"member": "HfO2", "r²SCAN+rVV10": 82.1, "r²SCAN": 81.7, "PBEsol": 76.6, "LDA": 75.2, "HSE06": 77.1}, {"member": "ZrO2", "r²SCAN+rVV10": 41.4, "r²SCAN": 40.5, "PBEsol": 40.5, "LDA": 37.4, "HSE06": 40.6}], "agreement": {"margin": 2.0, "all methods": {"on_each_member's_sign": {"agree": 3, "disagree": 0}, "on_each_pair's_order": {"agree": 3, "disagree": 0}}, "r²SCAN against r²SCAN+rVV10": {"on_each_member's_sign": {"agree": 3, "disagree": 0}, "on_each_pair's_order": {"agree": 3, "disagree": 0}, "mean_difference": -0.667, "mean_absolute_difference_as_percent_of_the_mean_size": 1.1, "mean_absolute_difference_in_changes_between_members_as_percent_of_their_mean_size": 1.2}, "PBEsol against r²SCAN+rVV10": {"on_each_member's_sign": {"agree": 3, "disagree": 0}, "on_each_pair's_order": {"agree": 3, "disagree": 0}, "mean_difference": -3.07, "mean_absolute_difference_as_percent_of_the_mean_size": 5.0, "mean_absolute_difference_in_changes_between_members_as_percent_of_their_mean_size": 11.3}, "LDA against r²SCAN+rVV10": {"on_each_member's_sign": {"agree": 3, "disagree": 0}, "on_each_pair's_order": {"agree": 3, "disagree": 0}, "mean_difference": -5.43, "mean_absolute_difference_as_percent_of_the_mean_size": 8.9, "mean_absolute_difference_in_changes_between_members_as_percent_of_their_mean_size": 7.1}, "HSE06 against r²SCAN+rVV10": {"on_each_member's_sign": {"agree": 3, "disagree": 0}, "on_each_pair's_order": {"agree": 3, "disagree": 0}, "mean_difference": -2.7, "mean_absolute_difference_as_percent_of_the_mean_size": 4.4, "mean_absolute_difference_in_changes_between_members_as_percent_of_their_mean_size": 10.3}}}, {"quantity": "the barrier to uniform reversal across the cation planes, in meV per formula unit", "methods_and_checks": ["DFT, from structures that the learned potential PET-MAD proposed. Each semilocal functional has its own relaxations, and any other method is a single point on those of r²SCAN+rVV10. A barrier is its top over the starting state, so it leaves out the larger climb from any lower structure on the way. Barriers have no measured values. The nearest checks against measurements follow, for r²SCAN+rVV10. The steepest slope of a uniform reversal's energy against its polarisation, on the route where it's least, against the coercive fields along c of (111) HfO2 films with Ce, Y or Zr: 7.7 times as large on 5 values (mark 50%). This missed our marks. Films switch by nuclei and moving walls."], "members": [{"member": "Hf0.5Zr0.5O2", "r²SCAN+rVV10": 143.8, "r²SCAN": 156.4, "PBEsol": 147.4, "LDA": 143.9, "HSE06": 175.5}, {"member": "HfO2", "r²SCAN+rVV10": 162.7, "r²SCAN": 176.0, "PBEsol": 165.0, "LDA": 161.4, "HSE06": 193.5}, {"member": "ZrO2", "r²SCAN+rVV10": 126.1, "r²SCAN": 138.5, "PBEsol": 131.1, "LDA": 127.7, "HSE06": 159.1}], "agreement": {"margin": 2.0, "all methods": {"on_each_member's_sign": {"agree": 3, "disagree": 0}, "on_each_pair's_order": {"agree": 3, "disagree": 0}}, "r²SCAN against r²SCAN+rVV10": {"on_each_member's_sign": {"agree": 3, "disagree": 0}, "on_each_pair's_order": {"agree": 3, "disagree": 0}, "mean_difference": 12.8, "mean_absolute_difference_as_percent_of_the_mean_size": 8.9, "mean_absolute_difference_in_changes_between_members_as_percent_of_their_mean_size": 2.5}, "PBEsol against r²SCAN+rVV10": {"on_each_member's_sign": {"agree": 3, "disagree": 0}, "on_each_pair's_order": {"agree": 3, "disagree": 0}, "mean_difference": 3.63, "mean_absolute_difference_as_percent_of_the_mean_size": 2.5, "mean_absolute_difference_in_changes_between_members_as_percent_of_their_mean_size": 7.4}, "LDA against r²SCAN+rVV10": {"on_each_member's_sign": {"agree": 3, "disagree": 0}, "on_each_pair's_order": {"agree": 3, "disagree": 0}, "mean_difference": 0.133, "mean_absolute_difference_as_percent_of_the_mean_size": 0.7, "mean_absolute_difference_in_changes_between_members_as_percent_of_their_mean_size": 7.9}, "HSE06 against r²SCAN+rVV10": {"on_each_member's_sign": {"agree": 3, "disagree": 0}, "on_each_pair's_order": {"agree": 3, "disagree": 0}, "mean_difference": 31.8, "mean_absolute_difference_as_percent_of_the_mean_size": 22.1, "mean_absolute_difference_in_changes_between_members_as_percent_of_their_mean_size": 6.0}}}, {"quantity": "the barrier on the lowest free path found, in meV per formula unit", "methods_and_checks": ["DFT, from structures that the learned potential PET-MAD proposed. Each semilocal functional has its own relaxations, and any other method is a single point on those of r²SCAN+rVV10. A barrier is its top over the starting state, so it leaves out the larger climb from any lower structure on the way. On a free path the rows of atoms needn't reverse in step, so its barrier depends on the cell's size. The main method is r²SCAN+rVV10. The other methods have only the saddle that is highest in the main one. Barriers have no measured values. The nearest checks against measurements follow, for r²SCAN+rVV10. The steepest slope of a uniform reversal's energy against its polarisation, on the route where it's least, against the coercive fields along c of (111) HfO2 films with Ce, Y or Zr: 7.7 times as large on 5 values (mark 50%). This missed our marks. Films switch by nuclei and moving walls."], "members": [{"member": "Hf0.5Zr0.5O2", "r²SCAN+rVV10": 53.8, "r²SCAN": 58.3, "PBEsol": 53.7, "LDA": 53.1}, {"member": "HfO2", "r²SCAN+rVV10": 59.4, "r²SCAN": 63.8, "PBEsol": 58.4, "LDA": 58.0}, {"member": "ZrO2", "note": "Its rows are in step at its top.", "r²SCAN+rVV10": 40.8, "r²SCAN": 40.0, "PBEsol": 40.0, "LDA": 36.3, "HSE06": 39.8}]}, {"quantity": "the polarisation that reverses by the tetragonal structure, in μC/cm²", "methods_and_checks": ["DFT, from structures that the learned potential PET-MAD proposed. Each semilocal functional has its own relaxations, and any other method is a single point on those of r²SCAN+rVV10. The nearest checks against measurements follow, for r²SCAN+rVV10. The polarisation by the tetragonal route, against spontaneous ones inferred from Y-doped HfO2 films: 12% off on 3 values (mark 20%). This met our marks. That polarisation, against √3 times the remanent one of (111) HfO2 films with Ce, Y or Zr: 2.1 times as large on 5 values (mark 20%); the changes are 46% off; 2 of 2 go the right way. This missed our marks. A remanent value counts only the part of a film that is polar and switches."], "members": [{"member": "Hf0.5Zr0.5O2", "r²SCAN+rVV10": 52.5, "r²SCAN": 50.8, "PBEsol": 53.1, "LDA": 55.2}, {"member": "HfO2", "r²SCAN+rVV10": 52.6, "r²SCAN": 51.0, "PBEsol": 53.2, "LDA": 55.5}, {"member": "ZrO2", "r²SCAN+rVV10": 52.3, "r²SCAN": 50.5, "PBEsol": 53.1, "LDA": 55.0}], "agreement": {"margin": 0.3, "all methods": {"on_each_member's_sign": {"agree": 3, "disagree": 0}, "on_each_pair's_order": {"agree": 0, "disagree": 0, "too_close_to_tell": 3}}, "r²SCAN against r²SCAN+rVV10": {"on_each_member's_sign": {"agree": 3, "disagree": 0}, "on_each_pair's_order": {"agree": 0, "disagree": 0, "too_close_to_tell": 3}, "mean_difference": -1.7, "mean_absolute_difference_as_percent_of_the_mean_size": 3.2, "mean_absolute_difference_in_changes_between_members_as_percent_of_their_mean_size": null}, "PBEsol against r²SCAN+rVV10": {"on_each_member's_sign": {"agree": 3, "disagree": 0}, "on_each_pair's_order": {"agree": 0, "disagree": 0, "too_close_to_tell": 3}, "mean_difference": 0.667, "mean_absolute_difference_as_percent_of_the_mean_size": 1.3, "mean_absolute_difference_in_changes_between_members_as_percent_of_their_mean_size": null}, "LDA against r²SCAN+rVV10": {"on_each_member's_sign": {"agree": 3, "disagree": 0}, "on_each_pair's_order": {"agree": 0, "disagree": 0, "too_close_to_tell": 3}, "mean_difference": 2.77, "mean_absolute_difference_as_percent_of_the_mean_size": 5.3, "mean_absolute_difference_in_changes_between_members_as_percent_of_their_mean_size": null}}}, {"quantity": "the polarisation that reverses across the cation planes, in μC/cm²", "methods_and_checks": ["DFT, from structures that the learned potential PET-MAD proposed. Each semilocal functional has its own relaxations, and any other method is a single point on those of r²SCAN+rVV10. The nearest checks against measurements follow, for r²SCAN+rVV10. The polarisation by the tetragonal route, against spontaneous ones inferred from Y-doped HfO2 films: 12% off on 3 values (mark 20%). This met our marks. That polarisation, against √3 times the remanent one of (111) HfO2 films with Ce, Y or Zr: 2.1 times as large on 5 values (mark 20%); the changes are 46% off; 2 of 2 go the right way. This missed our marks. A remanent value counts only the part of a film that is polar and switches."], "members": [{"member": "Hf0.5Zr0.5O2", "r²SCAN+rVV10": 66.8, "r²SCAN": 67.8, "PBEsol": 66.4, "LDA": 66.2}, {"member": "HfO2", "r²SCAN+rVV10": 67.4, "r²SCAN": 68.6, "PBEsol": 67.1, "LDA": 66.8}, {"member": "ZrO2", "r²SCAN+rVV10": 65.9, "r²SCAN": 67.2, "PBEsol": 65.7, "LDA": 65.6}], "agreement": {"margin": 0.3, "all methods": {"on_each_member's_sign": {"agree": 3, "disagree": 0}, "on_each_pair's_order": {"agree": 3, "disagree": 0}}, "r²SCAN against r²SCAN+rVV10": {"on_each_member's_sign": {"agree": 3, "disagree": 0}, "on_each_pair's_order": {"agree": 3, "disagree": 0}, "mean_difference": 1.17, "mean_absolute_difference_as_percent_of_the_mean_size": 1.7, "mean_absolute_difference_in_changes_between_members_as_percent_of_their_mean_size": 20.0}, "PBEsol against r²SCAN+rVV10": {"on_each_member's_sign": {"agree": 3, "disagree": 0}, "on_each_pair's_order": {"agree": 3, "disagree": 0}, "mean_difference": -0.3, "mean_absolute_difference_as_percent_of_the_mean_size": 0.4, "mean_absolute_difference_in_changes_between_members_as_percent_of_their_mean_size": 13.3}, "LDA against r²SCAN+rVV10": {"on_each_member's_sign": {"agree": 3, "disagree": 0}, "on_each_pair's_order": {"agree": 3, "disagree": 0}, "mean_difference": -0.5, "mean_absolute_difference_as_percent_of_the_mean_size": 0.7, "mean_absolute_difference_in_changes_between_members_as_percent_of_their_mean_size": 20.0}}}]}